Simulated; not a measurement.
{"material": "P4₂/mnm IrO₂(110) on Pm-3m LiTl(110)", "family": "joints between two conductors", "design": {"substrate": "LiTl", "film": "IrO2", "fit": 1}, "method": "One abrupt interface between two stoichiometric slabs in vacuum, at 0 K, with the film strained to the substrate. Indices are on the axes of each space group's standard setting. Each crystal was relaxed beforehand in r²SCAN+rVV10 in VASP. The learned potential PET-MAD ranked its faces and endings, and with D3 chose the arrangement, and but for magnetic metals and some other magnets set the film's thinning and inner displacements and each slab's far face, which DFT holds as they are. r²SCAN+rVV10 in our DFT code (PAW, 480 eV, dipole correction) relaxed up to 6 Å on each side of the interface, and the same atoms of each slab alone, for up to three pairs of endings. The values are those of the pair with the highest work of separation less the cost of its two cuts, which is the potential's less what the bare slabs gain in DFT.", "check_against_measurements": {"summary": "The works were compared with published values for 30 pairs. The 6 pairs of solid elements, whose values rest on estimated surface energies, were 0.27 J/m² off (root mean square), but the 24 of a metal on a carbide, nitride or boride, mostly measured as liquid drops and then raised by 28% (the median by which the solid metals' calculated surface energies exceed their liquids' measured surface tensions), were 1.3 J/m² too high on average, and their differences hardly beat predicting none (1.15 against 1.26 J/m²). The work functions of 41 faces, nearly all of elements, were 0.31 eV off, and 0.11 eV too low on average. Works between other compounds, and the distance, are unchecked. About a fifth of the library was added after this comparison: most of its magnets, ordered alloys and semimetals, every crystal of over 24 atoms, and those with Pr, Nd or a noble gas.", "properties": {"work of separation": {"bar": "missed, with an error in a change of 1.18 J/m², against a bar of 0.45 and 1.44 for predicting no change", "least_change_taken_as_resolved": "1.45 J/m²"}, "contact potential": {"bar": "missed, with an error in a change of 0.41 eV, against a bar of 0.30 and 0.82 for predicting no change", "least_change_taken_as_resolved": "0.45 eV"}}}, "warnings": ["Nothing tests how far the two crystals would react in time, or whether this interface could be grown. Other faces, endings or oxygen contents can give very different values."], "caution": "Some of these results are doubtful; see the notes after them.", "substrate": {"formula": "LiTl", "space_group": "Pm-3m", "lattice_lengths_A": [3.43, 3.43, 3.43], "face": "(110)", "cells_in_the_ending": 1, "outer_planes_before_relaxing": "LiTl, LiTl at 2.4 Å", "on_the_relaxed_bare_face": "each element's outermost atom lies at a depth of 0.0 Å for Li and 0.3 Å for Tl", "bare_work_function_eV": 3.51}, "film": {"formula": "IrO2", "space_group": "P4_2/mnm", "lattice_lengths_A": [4.47, 4.47, 3.159], "face": "(110)", "cells_in_the_ending": 1, "outer_planes_before_relaxing": "O, Ir₂O₂ at 1.2 Å, O at 2.4 Å", "on_the_relaxed_bare_face": "each element's outermost atom lies at a depth of 0.0 Å for O and 1.2 Å for Ir", "note": "The lattice lengths are the unstrained crystal's, and the bare levels the strained film's.", "bare_work_function_eV": 6.08}, "fit": "5 cells of IrO₂(110) on 6 of LiTl(110), with [1-11] along [001], in 99.8 Å² and 180 atoms; the film is strained by +3.0% and −2.9% in the plane and −0.3% along its normal", "values": {"work_of_separation_J_per_m2": 2.66, "shortest_distance_across_A": 1.78, "contact_potential_eV": 2.58}, "standard_errors": {}, "definitions": {"work_of_separation_J_per_m2": "The energy to part the interface into two relaxed slabs, with the film still strained.", "shortest_distance_across_A": "The shortest distance between an atom of the substrate and one of the film.", "contact_potential_eV": "The film's work function less the substrate's, on the bare faces that join."}, "search": ["the learned potential PET-MAD, with D3's dispersion, relaxed 32 placings, and has a work of separation of 2.50 J/m² for this one", "LiTl ends, before relaxing and in one cell of its face, in LiTl, LiTl at 2.4 Å", "IrO₂ ends, before relaxing and in one cell of its face, in O, Ir₂O₂ at 1.2 Å, O at 2.4 Å"], "other_endings": [], "bonding": "shortest distance across 1.78 Å (O–Li, the film's atom first); contacts within 1.17 times their covalent radii and 0.7 Å of both atoms' shortest: O–Li 12.0 per nm² at 1.78–2.12 Å, Ir–Li 4.0 per nm² at 2.47–2.51 Å, Ir–Tl 5.0 per nm² at 2.76–2.85 Å", "structure": {"cell_A": [[6.86, 0.0, 0.0], [0.0, 14.551, 0.0], [0.0, 0.0, 38.4]], "symbols": "Li Tl Li Tl Li Tl Li Tl Li Tl Li Tl Li Tl Li Tl Li Tl Li Tl Li Tl Li Tl Li Tl Li Tl Li Tl Li Tl Li Tl Li Tl Li Tl Li Tl Li Tl Li Tl Li Tl Li Tl Li Tl Li Tl Li Tl Li Tl Li Tl Li Tl O Ir Ir O O O O Ir Ir O O O O Ir Ir O O O O Ir Ir O O O O Ir Ir O O O O Ir Ir O O O O Ir Ir O O O O Ir Ir O O O O Ir Ir O O O O Ir Ir O O O O Ir Ir O O O O Ir Ir O O O O Ir Ir O O O O Ir Ir O O O O Ir Ir O O O O Ir Ir O O O O Ir Ir O O O O Ir Ir O O O O Ir Ir O O O O Ir Ir O O O", "substrate_atoms": 60, "positions_from_the_learned_potential_A": [[6.85, 0.0, 7.65], [1.7, 2.43, 7.76], [6.85, 2.43, 10.21], [1.71, 0.0, 10.03], [0.0, 0.0, 12.51], [1.71, 2.43, 12.51], [6.66, 2.49, 14.74], [1.74, 14.39, 14.99], [0.08, 14.32, 17.65], [1.81, 2.66, 16.44], [6.85, 4.85, 7.65], [1.7, 7.28, 7.76], [6.85, 7.28, 10.21], [1.71, 4.85, 10.03], [0.0, 4.85, 12.51], [1.71, 7.28, 12.51], [6.67, 7.41, 14.95], [1.57, 5.23, 14.99], [0.39, 4.26, 18.18], [1.61, 7.59, 17.4], [6.85, 9.7, 7.65], [1.7, 12.13, 7.76], [6.85, 12.13, 10.21], [1.71, 9.71, 10.03], [0.0, 9.7, 12.51], [1.71, 12.13, 12.51], [6.86, 12.02, 14.94], [1.78, 9.69, 14.95], [6.48, 9.69, 18.04], [1.46, 11.84, 17.31], [3.42, 0.0, 7.65], [5.13, 2.43, 7.76], [3.42, 2.43, 10.21], [5.14, 0.0, 10.03], [3.43, 0.0, 12.51], [5.14, 2.43, 12.51], [3.68, 2.04, 14.72], [5.41, 14.46, 14.92], [2.54, 1.04, 18.34], [5.29, 2.21, 17.23], [3.42, 4.85, 7.65], [5.13, 7.28, 7.76], [3.42, 7.28, 10.21], [5.14, 4.85, 10.03], [3.43, 4.85, 12.51], [5.14, 7.28, 12.51], [3.56, 7.32, 15.13], [4.88, 4.7, 15.0], [3.76, 4.26, 18.17], [5.5, 6.51, 17.44], [3.42, 9.7, 7.65], [5.13, 12.13, 7.76], [3.42, 12.13, 10.21], [5.14, 9.71, 10.03], [3.43, 9.7, 12.51], [5.14, 12.13, 12.51], [3.54, 12.14, 14.96], [5.12, 9.77, 15.18], [3.29, 9.94, 18.06], [4.13, 13.47, 17.48], [6.2, 5.52, 30.75], [2.1, 4.05, 29.53], [0.05, 6.96, 29.62], [1.74, 6.02, 29.66], [3.84, 4.99, 29.64], [6.23, 5.51, 28.37], [2.1, 4.05, 27.61], [6.23, 5.5, 26.43], [2.79, 5.5, 26.43], [4.48, 4.57, 26.43], [1.11, 6.44, 26.43], [2.11, 4.05, 25.22], [6.23, 5.5, 24.46], [2.11, 4.05, 23.26], [0.06, 6.96, 23.26], [1.74, 6.02, 23.26], [3.85, 4.98, 23.26], [6.24, 5.48, 22.07], [2.09, 4.05, 21.31], [6.19, 5.54, 20.02], [2.77, 5.52, 20.12], [4.47, 4.56, 19.96], [1.08, 6.44, 20.09], [2.08, 4.06, 18.83], [0.71, 8.43, 30.75], [3.47, 6.96, 29.53], [1.42, 9.88, 29.62], [3.11, 8.93, 29.66], [5.21, 7.9, 29.64], [0.74, 8.42, 28.37], [3.48, 6.96, 27.61], [0.74, 8.41, 26.43], [4.17, 8.41, 26.43], [5.86, 7.48, 26.43], [2.48, 9.35, 26.43], [3.48, 6.96, 25.22], [0.74, 8.41, 24.46], [3.48, 6.96, 23.26], [1.43, 9.87, 23.25], [3.12, 8.93, 23.26], [5.22, 7.89, 23.26], [0.73, 8.43, 22.06], [3.48, 6.97, 21.32], [0.76, 8.39, 19.98], [4.19, 8.41, 20.11], [5.87, 7.49, 20.11], [2.5, 9.35, 19.89], [3.48, 6.95, 18.83], [2.08, 11.34, 30.75], [4.85, 9.87, 29.53], [2.79, 12.79, 29.62], [4.48, 11.84, 29.66], [6.58, 10.81, 29.64], [2.11, 11.33, 28.37], [4.85, 9.87, 27.61], [2.11, 11.32, 26.43], [5.54, 11.32, 26.43], [0.37, 10.39, 26.43], [3.85, 12.26, 26.43], [4.85, 9.87, 25.22], [2.11, 11.32, 24.46], [4.86, 9.87, 23.26], [2.79, 12.77, 23.26], [4.49, 11.84, 23.26], [6.6, 10.8, 23.26], [2.12, 11.3, 22.05], [4.88, 9.87, 21.3], [2.12, 11.33, 19.97], [5.56, 11.33, 20.08], [0.38, 10.37, 19.88], [3.86, 12.23, 20.1], [4.88, 9.85, 18.82], [3.45, 14.25, 30.75], [6.22, 12.78, 29.53], [4.16, 1.14, 29.62], [5.86, 0.2, 29.66], [1.09, 13.72, 29.64], [3.48, 14.24, 28.37], [6.22, 12.78, 27.61], [3.48, 14.23, 26.43], [0.05, 14.23, 26.43], [1.74, 13.3, 26.43], [5.22, 0.61, 26.43], [6.23, 12.78, 25.22], [3.48, 14.23, 24.46], [6.23, 12.77, 23.27], [4.17, 1.14, 23.26], [5.86, 0.2, 23.26], [1.1, 13.7, 23.27], [3.45, 14.25, 22.09], [6.24, 12.76, 21.31], [3.53, 14.18, 20.07], [0.08, 14.22, 20.14], [1.77, 13.28, 20.08], [5.26, 0.59, 20.08], [6.26, 12.83, 18.8], [4.83, 2.61, 30.75], [0.73, 1.14, 29.53], [5.53, 4.05, 29.62], [0.37, 3.11, 29.66], [2.46, 2.08, 29.64], [4.85, 2.6, 28.37], [0.73, 1.14, 27.61], [4.85, 2.59, 26.43], [1.42, 2.59, 26.43], [3.11, 1.66, 26.43], [6.59, 3.52, 26.43], [0.74, 1.14, 25.22], [4.86, 2.59, 24.46], [0.74, 1.14, 23.27], [5.54, 4.04, 23.25], [0.37, 3.11, 23.27], [2.48, 2.07, 23.27], [4.84, 2.6, 22.04], [0.75, 1.13, 21.33], [4.88, 2.56, 19.99], [1.42, 2.58, 20.11], [3.13, 1.61, 20.03], [6.6, 3.56, 19.93], [0.76, 1.07, 18.83]], "relaxed_positions_A": [[6.85, 0.0, 7.65], [1.7, 2.43, 7.76], [6.85, 2.43, 10.21], [1.71, 0.0, 10.03], [0.0, 0.0, 12.51], [1.71, 2.43, 12.51], [6.69, 2.47, 14.71], [1.7, 14.38, 14.96], [0.1, 14.29, 17.63], [1.85, 2.73, 16.41], [6.85, 4.85, 7.65], [1.7, 7.28, 7.76], [6.85, 7.28, 10.21], [1.71, 4.85, 10.03], [0.0, 4.85, 12.51], [1.71, 7.28, 12.51], [6.68, 7.41, 14.91], [1.59, 5.21, 14.9], [0.37, 4.17, 18.2], [1.55, 7.62, 17.37], [6.85, 9.7, 7.65], [1.7, 12.13, 7.76], [6.85, 12.13, 10.21], [1.71, 9.71, 10.03], [0.0, 9.7, 12.51], [1.71, 12.13, 12.51], [6.85, 11.98, 14.95], [1.8, 9.7, 14.9], [6.51, 9.8, 18.03], [1.56, 11.81, 17.29], [3.42, 0.0, 7.65], [5.13, 2.43, 7.76], [3.42, 2.43, 10.21], [5.14, 0.0, 10.03], [3.43, 0.0, 12.51], [5.14, 2.43, 12.51], [3.62, 1.99, 14.64], [5.41, 14.46, 14.91], [2.54, 1.08, 18.32], [5.25, 2.16, 17.26], [3.42, 4.85, 7.65], [5.13, 7.28, 7.76], [3.42, 7.28, 10.21], [5.14, 4.85, 10.03], [3.43, 4.85, 12.51], [5.14, 7.28, 12.51], [3.55, 7.29, 15.14], [4.86, 4.61, 15.06], [3.8, 4.32, 18.17], [5.55, 6.48, 17.43], [3.42, 9.7, 7.65], [5.13, 12.13, 7.76], [3.42, 12.13, 10.21], [5.14, 9.71, 10.03], [3.43, 9.7, 12.51], [5.14, 12.13, 12.51], [3.53, 12.15, 14.93], [5.08, 9.74, 15.15], [3.29, 9.81, 18.05], [4.13, 13.47, 17.46], [6.2, 5.53, 30.74], [2.1, 4.06, 29.52], [0.04, 6.97, 29.61], [1.74, 6.03, 29.65], [3.83, 5.0, 29.63], [6.22, 5.51, 28.37], [2.1, 4.06, 27.6], [6.22, 5.51, 26.42], [2.79, 5.51, 26.42], [4.48, 4.58, 26.43], [1.1, 6.44, 26.43], [2.11, 4.05, 25.21], [6.23, 5.51, 24.45], [2.11, 4.05, 23.25], [0.05, 6.96, 23.26], [1.74, 6.02, 23.25], [3.85, 4.99, 23.25], [6.24, 5.49, 22.08], [2.1, 4.04, 21.3], [6.2, 5.53, 20.02], [2.77, 5.52, 20.12], [4.46, 4.56, 19.99], [1.1, 6.44, 20.06], [2.1, 4.06, 18.82], [0.71, 8.44, 30.74], [3.47, 6.97, 29.52], [1.42, 9.88, 29.61], [3.11, 8.94, 29.65], [5.21, 7.91, 29.63], [0.74, 8.42, 28.37], [3.48, 6.97, 27.6], [0.74, 8.42, 26.42], [4.17, 8.42, 26.42], [5.86, 7.49, 26.43], [2.48, 9.35, 26.43], [3.48, 6.96, 25.21], [0.74, 8.42, 24.45], [3.48, 6.96, 23.26], [1.43, 9.87, 23.26], [3.11, 8.93, 23.25], [5.22, 7.9, 23.26], [0.73, 8.44, 22.07], [3.48, 6.97, 21.3], [0.77, 8.4, 19.99], [4.2, 8.41, 20.1], [5.87, 7.49, 20.07], [2.52, 9.35, 19.94], [3.49, 6.95, 18.83], [2.08, 11.35, 30.74], [4.84, 9.88, 29.52], [2.79, 12.79, 29.61], [4.48, 11.85, 29.65], [6.58, 10.82, 29.63], [2.11, 11.33, 28.37], [4.85, 9.88, 27.6], [2.11, 11.33, 26.42], [5.54, 11.33, 26.42], [0.37, 10.4, 26.43], [3.85, 12.26, 26.43], [4.85, 9.87, 25.21], [2.11, 11.33, 24.45], [4.86, 9.87, 23.25], [2.8, 12.78, 23.26], [4.49, 11.84, 23.25], [6.6, 10.81, 23.26], [2.12, 11.31, 22.06], [4.88, 9.87, 21.29], [2.13, 11.33, 19.99], [5.56, 11.32, 20.08], [0.39, 10.38, 19.93], [3.88, 12.23, 20.08], [4.89, 9.85, 18.83], [3.45, 14.26, 30.74], [6.22, 12.79, 29.52], [4.16, 1.15, 29.61], [5.85, 0.21, 29.65], [1.09, 13.73, 29.63], [3.48, 14.24, 28.37], [6.22, 12.79, 27.6], [3.48, 14.24, 26.42], [0.05, 14.24, 26.42], [1.74, 13.31, 26.43], [5.22, 0.62, 26.43], [6.22, 12.78, 25.21], [3.48, 14.24, 24.45], [6.23, 12.78, 23.26], [4.17, 1.14, 23.26], [5.86, 0.2, 23.25], [1.11, 13.72, 23.26], [3.46, 14.25, 22.09], [6.25, 12.76, 21.3], [3.54, 14.19, 20.06], [0.09, 14.22, 20.13], [1.78, 13.29, 20.06], [5.27, 0.59, 20.09], [6.27, 12.81, 18.81], [4.82, 2.61, 30.74], [0.73, 1.15, 29.52], [5.53, 4.06, 29.61], [0.37, 3.12, 29.65], [2.46, 2.09, 29.63], [4.85, 2.6, 28.37], [0.73, 1.15, 27.6], [4.85, 2.6, 26.42], [1.42, 2.6, 26.42], [3.11, 1.67, 26.43], [6.59, 3.53, 26.43], [0.74, 1.14, 25.21], [4.85, 2.6, 24.45], [0.74, 1.14, 23.26], [5.54, 4.05, 23.26], [0.37, 3.11, 23.26], [2.48, 2.08, 23.27], [4.84, 2.61, 22.06], [0.76, 1.14, 21.31], [4.88, 2.57, 20.01], [1.43, 2.58, 20.11], [3.13, 1.62, 20.04], [6.61, 3.55, 19.97], [0.76, 1.08, 18.82]], "largest_force_eV_per_A": 0.04}, "notes_on_the_results": {"warnings": ["The joined cell has rearranged, moving an atom of Li in LiTl by 1.7 Å, and another search could end elsewhere."]}, "run_times": ["structure search with the learned potential PET-MAD and D3 (180 atoms): 428 s on 16 vCPUs (Intel Xeon).", "r²SCAN+rVV10 relaxation of a slab in our DFT code, 3 runs (60 to 180 atoms): 71 to 458 s each on 16 vCPUs (AMD EPYC).", "r²SCAN+rVV10 single point of a slab in our DFT code, 3 runs (60 to 180 atoms): 30 to 336 s each on 16 vCPUs (AMD EPYC)."]}